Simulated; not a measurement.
{"material": "NiSi₂ on AlSb(001)", "family": "semiconductors under one contact", "design": {"semiconductor": "AlSb", "face": "(001)", "contact": "NiSi2"}, "name": "NiSi₂ on AlSb(001)", "semiconductor": "AlSb", "semiconductor_face": "(001)", "contact": "NiSi2", "contact_structure": "fluorite type", "contact_space_group": "Fm-3m", "spin": "none, so any magnetic order is left out", "terminating_element": null, "segregated_element": null, "method": "Periodic cells of alternating semiconductor and contact, each with two interfaces and its own orientation of the contact, which takes the strain. The learned potential PET-MAD chose each cell's endings and arrangement. Our DFT code then relaxed all but the semiconductor's middle in r²SCAN (PAW, 480 eV). A barrier joins r²SCAN's Fermi level to the bulk's HSE06 band edges through the electrostatic potential in that middle, with spin–orbit coupling in the valence edge. It and the interface energy are means of the cell's two interfaces. The interface energy is against the bulk semiconductor and the strained contact, whose strain energy is the learned potential's, at the chemical potentials given, which are in the middle of any range that is left free, and against the pure element for any added atoms. That with no reservoir has each cell at the potentials that favour it least, of those that the two crystals allow. A relaxation has settled once its forces are under 0.12 eV/Å and the next step promises under 0.03 eV, or once they are under 0.35 eV/Å and two steps have gained under 0.03 eV.", "check_against_measurements": {"summary": "The calculated electron barriers were compared with 84 published values, for cleanly laid metals and a few silicides on 16 semiconductors, and their difference between two semiconductors under one contact was 0.42 eV off (root mean square), or 0.38 eV without two partly finished cases. Diamond, SiC, GaN and ZnO were then set aside, as their barriers had been 0.6 to 1.2 eV off in separate checks of changing the contact, and on the other eleven it was 0.30 eV off, against 0.58 eV for predicting none, with barriers that were 0.16 eV too low on average, and nearly 0.4 eV on ZnS, ZnTe and CdTe. The difference between two contacts on one III–V crystal was worse than predicting none, and so was that between two nitrides or other such compounds on Si or Ge. On Ge, counting a later comparison, six of the seven contacts that were calculated under 0.35 eV measure 0.49 to 0.60. The ordered alloys, InAs, GaSb, AlSb, AlP, BP, BAs, BeTe, CdSe, the polar faces of CdS, compound contacts on any of these but Si and Ge, hole barriers, interface energies and the effect of changing the face are unchecked.", "properties": {"electron barrier": {"bar": "missed, with an error in a change of 0.42 eV, against a bar of 0.40 and 1.50 for predicting no change, once two partly finished cases are counted", "least_change_taken_as_resolved": "0.45 eV"}}, "failed": {"a barrier's change between two contacts on one III–V crystal": "an error in a change of 0.22 eV, against a bar of 0.40 and 0.17 for predicting no change", "a barrier's change between two nitrides or other such compounds on Si or Ge": "an error in a change of 0.36 eV, against a bar of 0.40 and 0.26 for predicting no change"}}, "notes": ["every interface is clean and at 0 K; the search lets the outer 3 to 4 Å of each crystal mix, which for a reactive metal can take up most or all of the contact, as that may be only 11 Å thick", "the search is short and can miss the lowest arrangement, and the barriers have no image lowering or band bending", "the k-mesh is shifted to leave out the zone's centre, so states at a band's very edge aren't sampled; a negative barrier means that the Fermi level lies in the band, and its size is rough", "VASP supplied the band edges' small steps from the k-mesh to the true extrema, and the spin–orbit shift"], "electron_barrier_eV": 0.85, "hole_barrier_eV": 0.72, "hse06_band_gap_eV": 1.57, "interface_energy_J_per_m2": 0.84, "interface_energy_with_no_reservoir_J_per_m2": 1.26, "values_are": "means over the cells", "cells_without_a_result": 0, "barrier_standard_error_eV": 0.27, "barrier_standard_error_is": "from these cells' scatter", "chemical_potentials_against_the_elements_eV": {"Al": -0.27, "Sb": -0.27, "Ni": -0.53, "Si": -0.26}, "cells": [{"contact_face": "(100)", "contact_strains_percent": [2.6, 2.6], "area_angstrom2": 76.4, "formula": "Al33Ni30Sb32Si50", "electron_barrier_eV": 1.11, "hole_barrier_eV": 0.46, "interface_energy_J_per_m2": 0.87, "rough_electron_barriers_at_the_semiconductors_upper_and_lower_faces_from_the_field_in_its_middle_eV": [1.19, 1.04], "k_mesh": [4, 4, 1], "largest_force_eV_per_angstrom": 0.062, "relaxation_settled": true, "thickest_mixed_layer_angstrom": 0.0, "contact_atoms": 80, "contact_atoms_over_3.6_angstrom_from_the_semiconductors": 57, "structure_from_the_learned_potential": {"lattice_angstrom": [[8.74, 0.0, 0.0], [0.0, 8.74, 0.0], [0.584, -0.808, 38.84]], "species": ["Ni", "Ni", "Ni", "Ni", "Ni", "Si", "Si", "Si", "Si", "Si", "Si", "Si", "Si", "Si", "Si", "Ni", "Ni", "Ni", "Ni", "Ni", "Al", "Al", "Al", "Sb", "Sb", "Sb", "Sb", "Al", "Al", "Al", "Al", "Sb", "Sb", "Sb", "Sb", "Al", "Al", "Al", "Al", "Sb", "Sb", "Sb", "Sb", "Al", "Al", "Al", "Al", "Sb", "Sb", "Sb", "Sb", "Al", "Al", "Al", "Al", "Sb", "Sb", "Sb", "Sb", "Al", "Al", "Al", "Al", "Sb", "Sb", "Sb", "Sb", "Al", "Al", "Al", "Al", "Sb", "Sb", "Sb", "Sb", "Al", "Al", "Al", "Al", "Sb", "Sb", "Sb", "Sb", "Al", "Al", "Ni", "Ni", "Ni", "Ni", "Ni", "Si", "Si", "Si", "Si", "Si", "Si", "Si", "Si", "Si", "Si", "Ni", "Ni", "Ni", "Ni", "Ni", "Si", "Si", "Si", "Si", "Si", "Si", "Si", "Si", "Si", "Si", "Ni", "Ni", "Ni", "Ni", "Ni", "Si", "Si", "Si", "Si", "Si", "Si", "Si", "Si", "Si", "Si", "Ni", "Ni", "Ni", "Ni", "Ni", "Si", "Si", "Si", "Si", "Si", "Si", "Si", "Si", "Si", "Si"], "cartesian_positions_angstrom": [[3.393, 7.402, -14.961], [1.588, 2.228, -14.946], [8.579, 5.744, -14.903], [5.133, 3.97, -14.885], [6.897, 0.439, -14.848], [2.532, 0.477, -13.655], [3.303, 3.131, -13.597], [6.063, 2.226, -13.575], [1.596, 6.543, -13.558], [5.096, 8.309, -13.525], [6.836, 4.992, -13.498], [0.72, 3.966, -13.497], [4.27, 5.71, -13.503], [7.777, 7.486, -13.35], [8.639, 1.373, -13.361], [4.251, 1.405, -12.553], [7.654, 3.219, -12.366], [2.486, 4.815, -12.364], [0.97, 8.314, -12.362], [5.852, 6.698, -12.106], [3.194, 6.98, -11.391], [5.941, 2.101, -10.977], [3.215, 2.723, -10.947], [6.651, 4.662, -10.331], [6.441, 8.428, -10.091], [2.058, 0.345, -10.053], [2.253, 4.88, -9.791], [4.556, 4.287, -8.544], [8.664, 4.442, -8.521], [8.602, 8.693, -8.515], [4.316, 8.628, -8.485], [4.385, 6.467, -6.928], [4.388, 2.118, -6.98], [-0.003, 6.57, -6.921], [-0.026, 2.2, -7.023], [6.555, 2.185, -5.408], [6.555, 6.555, -5.408], [2.185, 2.185, -5.408], [2.185, 6.555, -5.408], [6.555, 4.37, -3.863], [6.555, 0.0, -3.863], [2.185, 4.37, -3.863], [2.185, 0.0, -3.863], [0.0, 0.0, -2.318], [0.0, 4.37, -2.318], [4.37, 0.0, -2.318], [4.37, 4.37, -2.318], [0.0, 2.185, -0.772], [0.0, 6.555, -0.772], [4.37, 2.185, -0.772], [4.37, 6.555, -0.772], [2.185, 6.555, 0.772], [2.185, 2.185, 0.772], [6.555, 6.555, 0.772], [6.555, 2.185, 0.772], [2.185, 0.0, 2.318], [2.185, 4.37, 2.318], [6.555, 0.0, 2.318], [6.555, 4.37, 2.318], [4.37, 4.37, 3.863], [4.37, 0.0, 3.863], [0.0, 4.37, 3.863], [0.0, 0.0, 3.863], [4.37, 6.555, 5.408], [4.37, 2.185, 5.408], [0.0, 6.555, 5.408], [0.0, 2.185, 5.408], [6.557, 2.17, 6.97], [6.553, 6.529, 6.994], [2.169, 2.194, 6.918], [2.195, 6.592, 6.936], [2.102, 4.387, 8.427], [2.334, 0.037, 8.46], [6.68, -0.004, 8.541], [6.516, 4.324, 8.584], [4.238, 4.397, 10.014], [0.2, 8.682, 10.047], [8.74, 4.327, 10.096], [4.513, 0.098, 10.123], [3.491, 6.61, 11.305], [0.319, 2.128, 11.616], [8.418, 6.551, 11.716], [4.051, 2.297, 11.747], [5.862, 7.356, 12.201], [6.608, 1.362, 12.26], [2.132, 1.591, 13.502], [0.413, 4.927, 13.632], [7.436, 8.301, 13.698], [5.603, 3.046, 13.726], [3.983, 6.653, 13.74], [3.027, 8.47, 14.694], [7.39, 4.008, 14.754], [0.495, 0.536, 14.74], [2.21, 5.746, 14.768], [4.819, 4.875, 14.816], [1.308, 3.23, 14.826], [6.608, 1.361, 14.84], [3.836, 2.282, 14.868], [5.69, 7.48, 14.88], [8.343, 6.606, 14.884], [4.82, 0.544, 16.173], [8.335, 2.263, 16.169], [1.346, 7.533, 16.174], [6.593, 5.749, 16.242], [3.053, 4.023, 16.252], [5.698, 7.521, 17.45], [2.2, 5.793, 17.435], [7.456, 3.996, 17.436], [3.944, 2.27, 17.463], [0.465, 0.527, 17.423], [1.309, 3.143, 17.453], [6.576, 1.406, 17.443], [3.079, 8.4, 17.416], [8.343, 6.653, 17.46], [4.822, 4.89, 17.448], [2.201, 1.388, 18.768], [7.449, 8.404, 18.757], [3.956, 6.654, 18.764], [0.459, 4.895, 18.765], [5.702, 3.144, 18.771], [3.086, 8.393, 20.061], [8.328, 6.651, 20.064], [4.826, 4.9, 20.058], [1.32, 3.141, 20.066], [6.578, 1.402, 20.069], [7.45, 4.026, 20.063], [3.95, 2.269, 20.066], [0.453, 0.531, 20.07], [5.705, 7.527, 20.068], [2.206, 5.774, 20.056], [8.313, 2.275, 21.377], [4.841, 0.529, 21.389], [1.331, 7.518, 21.362], [6.585, 5.778, 21.356], [3.066, 4.018, 21.359], [0.445, 0.515, 22.704], [5.737, 7.513, 22.694], [2.195, 5.764, 22.674], [7.448, 4.042, 22.683], [3.953, 2.29, 22.674], [4.839, 4.877, 22.655], [1.299, 3.178, 22.7], [6.593, 1.388, 22.703], [3.077, 8.389, 22.665], [8.323, 6.667, 22.707]]}, "structure_relaxed_in_r2scan": {"lattice_angstrom": [[8.74, 0.0, 0.0], [0.0, 8.74, 0.0], [0.574, -0.816, 38.826]], "species": ["Ni", "Ni", "Ni", "Ni", "Ni", "Si", "Si", "Si", "Si", "Si", "Si", "Si", "Si", "Si", "Si", "Ni", "Ni", "Ni", "Ni", "Ni", "Al", "Al", "Al", "Sb", "Sb", "Sb", "Sb", "Al", "Al", "Al", "Al", "Sb", "Sb", "Sb", "Sb", "Al", "Al", "Al", "Al", "Sb", "Sb", "Sb", "Sb", "Al", "Al", "Al", "Al", "Sb", "Sb", "Sb", "Sb", "Al", "Al", "Al", "Al", "Sb", "Sb", "Sb", "Sb", "Al", "Al", "Al", "Al", "Sb", "Sb", "Sb", "Sb", "Al", "Al", "Al", "Al", "Sb", "Sb", "Sb", "Sb", "Al", "Al", "Al", "Al", "Sb", "Sb", "Sb", "Sb", "Al", "Al", "Ni", "Ni", "Ni", "Ni", "Ni", "Si", "Si", "Si", "Si", "Si", "Si", "Si", "Si", "Si", "Si", "Ni", "Ni", "Ni", "Ni", "Ni", "Si", "Si", "Si", "Si", "Si", "Si", "Si", "Si", "Si", "Si", "Ni", "Ni", "Ni", "Ni", "Ni", "Si", "Si", "Si", "Si", "Si", "Si", "Si", "Si", "Si", "Si", "Ni", "Ni", "Ni", "Ni", "Ni", "Si", "Si", "Si", "Si", "Si", "Si", "Si", "Si", "Si", "Si"], "cartesian_positions_angstrom": [[3.405, 7.402, -14.987], [1.578, 2.238, -14.992], [8.59, 5.733, -14.917], [5.136, 3.981, -14.882], [6.91, 0.418, -14.863], [2.532, 0.492, -13.714], [3.286, 3.102, -13.62], [6.06, 2.199, -13.587], [1.616, 6.547, -13.593], [5.112, 8.286, -13.548], [6.843, 4.987, -13.509], [0.715, 3.942, -13.514], [4.281, 5.731, -13.501], [7.802, 7.472, -13.358], [8.654, 1.361, -13.417], [4.234, 1.374, -12.582], [7.643, 3.194, -12.379], [2.491, 4.806, -12.397], [1.004, 8.326, -12.399], [5.905, 6.678, -12.108], [3.134, 6.968, -11.418], [5.891, 2.098, -10.999], [3.15, 2.668, -10.978], [6.646, 4.659, -10.344], [6.443, 8.416, -10.103], [2.059, 0.311, -9.997], [2.271, 4.874, -9.81], [4.55, 4.337, -8.536], [8.675, 4.451, -8.541], [8.59, 8.704, -8.497], [4.332, 8.653, -8.48], [4.392, 6.496, -6.915], [4.387, 2.149, -6.976], [-0.006, 6.566, -6.92], [-0.035, 2.216, -7.018], [6.555, 2.185, -5.408], [6.555, 6.555, -5.408], [2.185, 2.185, -5.408], [2.185, 6.555, -5.408], [6.555, 4.37, -3.863], [6.555, 0.0, -3.863], [2.185, 4.37, -3.863], [2.185, 0.0, -3.863], [0.0, 0.0, -2.318], [0.0, 4.37, -2.318], [4.37, 0.0, -2.318], [4.37, 4.37, -2.318], [0.0, 2.185, -0.772], [0.0, 6.555, -0.772], [4.37, 2.185, -0.772], [4.37, 6.555, -0.772], [2.185, 6.555, 0.772], [2.185, 2.185, 0.772], [6.555, 6.555, 0.772], [6.555, 2.185, 0.772], [2.185, 0.0, 2.318], [2.185, 4.37, 2.318], [6.555, 0.0, 2.318], [6.555, 4.37, 2.318], [4.37, 4.37, 3.863], [4.37, 0.0, 3.863], [0.0, 4.37, 3.863], [0.0, 0.0, 3.863], [4.37, 6.555, 5.408], [4.37, 2.185, 5.408], [0.0, 6.555, 5.408], [0.0, 2.185, 5.408], [6.561, 2.172, 6.974], [6.556, 6.535, 6.994], [2.165, 2.214, 6.917], [2.196, 6.58, 6.941], [2.11, 4.385, 8.459], [2.328, 0.054, 8.435], [6.673, -0.003, 8.545], [6.515, 4.331, 8.576], [4.259, 4.427, 10.045], [0.213, 8.675, 10.045], [8.725, 4.312, 10.123], [4.481, 0.095, 10.119], [3.481, 6.631, 11.321], [0.32, 2.104, 11.62], [8.449, 6.561, 11.733], [4.058, 2.306, 11.771], [5.868, 7.321, 12.224], [6.586, 1.335, 12.264], [2.139, 1.589, 13.527], [0.412, 4.95, 13.672], [7.43, 8.307, 13.714], [5.627, 3.065, 13.731], [3.994, 6.654, 13.767], [3.025, 8.472, 14.723], [7.404, 4.014, 14.804], [0.499, 0.526, 14.767], [2.22, 5.749, 14.806], [4.826, 4.872, 14.858], [1.317, 3.232, 14.857], [6.612, 1.371, 14.854], [3.851, 2.301, 14.881], [5.703, 7.479, 14.906], [8.322, 6.623, 14.917], [4.812, 0.554, 16.175], [8.349, 2.258, 16.187], [1.332, 7.518, 16.196], [6.593, 5.753, 16.271], [3.063, 4.018, 16.274], [5.696, 7.53, 17.46], [2.205, 5.784, 17.454], [7.458, 3.993, 17.455], [3.937, 2.268, 17.483], [0.461, 0.515, 17.448], [1.322, 3.137, 17.475], [6.58, 1.407, 17.448], [3.076, 8.397, 17.424], [8.336, 6.654, 17.49], [4.825, 4.896, 17.47], [2.196, 1.379, 18.778], [7.437, 8.411, 18.768], [3.957, 6.67, 18.764], [0.458, 4.888, 18.771], [5.7, 3.14, 18.769], [3.084, 8.392, 20.064], [8.321, 6.644, 20.054], [4.821, 4.902, 20.045], [1.309, 3.134, 20.066], [6.567, 1.403, 20.064], [7.45, 4.017, 20.053], [3.952, 2.261, 20.06], [0.445, 0.527, 20.067], [5.704, 7.526, 20.065], [2.21, 5.772, 20.043], [8.292, 2.271, 21.358], [4.844, 0.535, 21.376], [1.321, 7.508, 21.339], [6.585, 5.77, 21.327], [3.064, 4.018, 21.325], [0.43, 0.509, 22.662], [5.734, 7.502, 22.656], [2.189, 5.757, 22.642], [7.439, 4.039, 22.658], [3.942, 2.294, 22.646], [4.84, 4.868, 22.618], [1.292, 3.169, 22.653], [6.593, 1.375, 22.694], [3.073, 8.38, 22.624], [8.323, 6.647, 22.672]]}}, {"contact_face": "(111)", "contact_strains_percent": [-2.6, -6.3], "area_angstrom2": 57.3, "formula": "Al30Ni26Sb24Si44", "electron_barrier_eV": 0.58, "hole_barrier_eV": 0.99, "interface_energy_J_per_m2": 0.82, "k_mesh": [4, 4, 1], "largest_force_eV_per_angstrom": 0.074, "relaxation_settled": true, "thickest_mixed_layer_angstrom": 1.3, "contact_atoms": 70, "contact_atoms_over_3.6_angstrom_from_the_semiconductors": 47, "structure_from_the_learned_potential": {"lattice_angstrom": [[4.37, 4.37, 0.0], [-8.74, 4.37, 0.0], [-0.538, 1.914, 41.502]], "species": ["Ni", "Ni", "Ni", "Ni", "Ni", "Si", "Si", "Si", "Si", "Si", "Si", "Si", "Si", "Si", "Si", "Ni", "Ni", "Ni", "Ni", "Ni", "Al", "Al", "Al", "Al", "Al", "Sb", "Sb", "Sb", "Al", "Al", "Al", "Sb", "Sb", "Sb", "Al", "Al", "Al", "Sb", "Sb", "Sb", "Al", "Al", "Al", "Sb", "Sb", "Sb", "Al", "Al", "Al", "Sb", "Sb", "Sb", "Al", "Al", "Al", "Sb", "Sb", "Sb", "Al", "Al", "Al", "Sb", "Sb", "Sb", "Al", "Al", "Al", "Sb", "Sb", "Sb", "Al", "Al", "Al", "Ni", "Al", "Si", "Si", "Si", "Si", "Ni", "Ni", "Ni", "Ni", "Ni", "Si", "Si", "Si", "Si", "Si", "Si", "Si", "Si", "Si", "Si", "Ni", "Ni", "Ni", "Ni", "Ni", "Si", "Si", "Si", "Si", "Si", "Si", "Si", "Si", "Si", "Si", "Ni", "Ni", "Ni", "Ni", "Ni", "Si", "Si", "Si", "Si", "Si", "Si", "Si", "Si", "Si", "Si"], "cartesian_positions_angstrom": [[-6.059, 5.08, -16.302], [3.554, 4.212, -16.255], [-2.574, 5.938, -16.253], [0.052, 3.362, -16.232], [-3.398, 2.419, -16.23], [-5.442, 3.045, -15.412], [0.665, 1.328, -15.367], [-4.592, 6.562, -15.352], [-1.991, 3.936, -15.305], [1.565, 4.759, -15.252], [-6.049, 5.067, -13.906], [-0.022, 3.371, -13.832], [3.612, 4.25, -13.818], [-3.373, 2.327, -13.807], [-2.574, 5.97, -13.82], [-5.372, 3.048, -13.221], [0.71, 1.42, -13.144], [-4.611, 6.59, -13.119], [-2.069, 3.916, -13.024], [1.567, 4.633, -12.916], [-3.054, 8.008, -12.12], [-0.523, 5.505, -12.065], [-1.249, 1.895, -11.952], [-4.224, 4.63, -11.95], [-6.427, 6.576, -11.567], [-2.054, 4.067, -10.28], [2.146, 4.438, -10.152], [-6.581, 4.519, -9.789], [-4.283, 4.31, -8.534], [0.028, 4.379, -8.536], [4.286, 4.415, -8.434], [-4.357, 6.532, -6.994], [-0.02, 2.23, -6.938], [-4.359, 2.165, -6.97], [-2.185, 2.185, -5.408], [-2.185, 6.555, -5.408], [2.185, 2.185, -5.408], [-2.185, 4.37, -3.863], [-6.555, 4.37, -3.863], [2.185, 4.37, -3.863], [-8.74, 4.37, -2.318], [0.0, 4.37, -2.318], [-4.37, 4.37, -2.318], [0.0, 2.185, -0.772], [-4.37, 2.185, -0.772], [-4.37, 6.555, -0.772], [-2.185, 6.555, 0.772], [-6.555, 6.555, 0.772], [-2.185, 2.185, 0.772], [-6.555, 4.37, 2.318], [2.185, 4.37, 2.318], [-2.185, 4.37, 2.318], [0.0, 4.37, 3.863], [-4.37, 4.37, 3.863], [0.0, 0.0, 3.863], [-4.37, 2.185, 5.408], [-4.37, 6.555, 5.408], [0.0, 2.185, 5.408], [-6.555, 6.527, 6.935], [-2.185, 2.206, 6.954], [-2.19, 6.557, 6.933], [2.26, 4.345, 8.464], [-6.555, 4.347, 8.515], [-2.242, 4.411, 8.52], [0.033, 4.392, 9.885], [-8.706, 4.348, 10.078], [-4.426, 4.394, 10.115], [-0.028, 2.252, 11.461], [-4.274, 2.149, 11.527], [-4.424, 6.531, 11.788], [-1.946, 5.786, 13.045], [-2.071, 2.025, 13.115], [1.929, 2.576, 13.19], [-3.708, 4.164, 13.356], [-4.491, 6.282, 14.624], [1.458, 4.597, 14.69], [-5.499, 2.974, 14.762], [0.654, 0.998, 14.774], [-2.05, 3.839, 14.843], [-1.403, 1.731, 15.58], [2.112, 2.589, 15.627], [-0.512, 5.225, 15.688], [-3.145, 7.83, 15.783], [-4.03, 4.309, 15.824], [3.554, 4.074, 16.427], [0.084, 3.177, 16.435], [-6.053, 4.961, 16.489], [-3.407, 2.296, 16.511], [-2.538, 5.828, 16.531], [-1.4, 1.7, 17.937], [2.1, 2.587, 17.955], [-0.521, 5.203, 17.985], [-3.144, 7.834, 18.03], [-4.018, 4.336, 18.05], [0.07, 3.171, 18.829], [3.555, 4.064, 18.853], [-2.532, 5.807, 18.906], [-3.411, 2.298, 18.882], [-6.046, 4.951, 18.892], [-4.563, 6.418, 19.717], [-5.434, 2.92, 19.72], [1.544, 4.647, 19.71], [0.668, 1.161, 19.708], [-1.935, 3.778, 19.715], [0.077, 3.168, 21.187], [3.561, 4.048, 21.198], [-2.541, 5.798, 21.217], [-3.416, 2.301, 21.206], [-6.05, 4.93, 21.211], [-1.936, 3.776, 22.059], [1.538, 4.649, 22.058], [-4.567, 6.395, 22.065], [-5.439, 2.91, 22.064], [0.663, 1.149, 22.06], [2.147, 2.627, 22.91], [-3.094, 7.87, 22.93], [-0.476, 5.261, 22.942], [-1.352, 1.754, 22.931], [-3.953, 4.37, 22.939], [-1.932, 3.771, 24.418], [1.538, 4.655, 24.416], [-4.565, 6.366, 24.421], [-5.451, 2.906, 24.42], [0.665, 1.14, 24.419]]}, "structure_relaxed_in_r2scan": {"lattice_angstrom": [[4.37, 4.37, 0.0], [-8.74, 4.37, 0.0], [-0.508, 1.961, 41.499]], "species": ["Ni", "Ni", "Ni", "Ni", "Ni", "Si", "Si", "Si", "Si", "Si", "Si", "Si", "Si", "Si", "Si", "Ni", "Ni", "Ni", "Ni", "Ni", "Al", "Al", "Al", "Al", "Al", "Sb", "Sb", "Sb", "Al", "Al", "Al", "Sb", "Sb", "Sb", "Al", "Al", "Al", "Sb", "Sb", "Sb", "Al", "Al", "Al", "Sb", "Sb", "Sb", "Al", "Al", "Al", "Sb", "Sb", "Sb", "Al", "Al", "Al", "Sb", "Sb", "Sb", "Al", "Al", "Al", "Sb", "Sb", "Sb", "Al", "Al", "Al", "Sb", "Sb", "Sb", "Al", "Al", "Al", "Ni", "Al", "Si", "Si", "Si", "Si", "Ni", "Ni", "Ni", "Ni", "Ni", "Si", "Si", "Si", "Si", "Si", "Si", "Si", "Si", "Si", "Si", "Ni", "Ni", "Ni", "Ni", "Ni", "Si", "Si", "Si", "Si", "Si", "Si", "Si", "Si", "Si", "Si", "Ni", "Ni", "Ni", "Ni", "Ni", "Si", "Si", "Si", "Si", "Si", "Si", "Si", "Si", "Si", "Si"], "cartesian_positions_angstrom": [[-6.057, 5.074, -16.303], [3.555, 4.203, -16.257], [-2.557, 5.928, -16.235], [0.067, 3.368, -16.205], [-3.372, 2.44, -16.21], [-5.432, 3.046, -15.405], [0.659, 1.322, -15.358], [-4.589, 6.554, -15.348], [-1.941, 3.94, -15.238], [1.573, 4.787, -15.222], [-6.063, 5.066, -13.926], [0.069, 3.368, -13.787], [3.575, 4.231, -13.835], [-3.37, 2.417, -13.802], [-2.587, 5.954, -13.82], [-5.41, 3.048, -13.223], [0.703, 1.353, -13.14], [-4.63, 6.587, -13.119], [-1.979, 3.943, -12.94], [1.576, 4.78, -12.896], [-3.055, 7.997, -12.089], [-0.497, 5.585, -11.996], [-1.176, 1.91, -11.92], [-4.166, 4.607, -12.07], [-6.458, 6.506, -11.566], [-2.086, 4.059, -10.238], [2.116, 4.402, -10.203], [-6.557, 4.487, -9.743], [-4.279, 4.296, -8.495], [0.02, 4.377, -8.57], [4.282, 4.42, -8.467], [-4.36, 6.54, -6.984], [-0.029, 2.232, -6.943], [-4.357, 2.136, -6.95], [-2.185, 2.185, -5.408], [-2.185, 6.555, -5.408], [2.185, 2.185, -5.408], [-2.185, 4.37, -3.863], [-6.555, 4.37, -3.863], [2.185, 4.37, -3.863], [-8.74, 4.37, -2.318], [0.0, 4.37, -2.318], [-4.37, 4.37, -2.318], [0.0, 2.185, -0.772], [-4.37, 2.185, -0.772], [-4.37, 6.555, -0.772], [-2.185, 6.555, 0.772], [-6.555, 6.555, 0.772], [-2.185, 2.185, 0.772], [-6.555, 4.37, 2.318], [2.185, 4.37, 2.318], [-2.185, 4.37, 2.318], [0.0, 4.37, 3.863], [-4.37, 4.37, 3.863], [0.0, 0.0, 3.863], [-4.37, 2.185, 5.408], [-4.37, 6.555, 5.408], [0.0, 2.185, 5.408], [-6.554, 6.532, 6.94], [-2.184, 2.203, 6.966], [-2.19, 6.547, 6.944], [2.245, 4.346, 8.459], [-6.561, 4.348, 8.491], [-2.24, 4.401, 8.525], [0.035, 4.376, 9.912], [-8.71, 4.336, 10.067], [-4.44, 4.396, 10.107], [-0.061, 2.218, 11.467], [-4.353, 2.149, 11.526], [-4.472, 6.536, 11.738], [-2.011, 5.771, 13.063], [-2.132, 2.034, 13.117], [1.917, 2.56, 13.176], [-3.714, 4.129, 13.354], [-4.51, 6.267, 14.652], [1.436, 4.582, 14.684], [-5.522, 2.946, 14.767], [0.639, 0.947, 14.762], [-2.043, 3.831, 14.838], [-1.418, 1.711, 15.562], [2.08, 2.565, 15.582], [-0.517, 5.209, 15.705], [-3.156, 7.811, 15.801], [-4.047, 4.287, 15.819], [3.53, 4.053, 16.448], [0.068, 3.162, 16.449], [-6.063, 4.948, 16.514], [-3.418, 2.285, 16.533], [-2.544, 5.802, 16.564], [-1.406, 1.695, 17.902], [2.092, 2.576, 17.92], [-0.514, 5.193, 17.982], [-3.157, 7.815, 18.025], [-4.025, 4.328, 18.03], [0.072, 3.157, 18.835], [3.54, 4.066, 18.853], [-2.531, 5.79, 18.916], [-3.41, 2.3, 18.892], [-6.054, 4.946, 18.886], [-4.565, 6.418, 19.731], [-5.435, 2.921, 19.735], [1.535, 4.647, 19.732], [0.663, 1.155, 19.731], [-1.928, 3.772, 19.741], [0.093, 3.177, 21.189], [3.57, 4.064, 21.197], [-2.52, 5.814, 21.221], [-3.392, 2.318, 21.209], [-6.035, 4.949, 21.214], [-1.908, 3.795, 22.072], [1.551, 4.665, 22.066], [-4.544, 6.414, 22.065], [-5.411, 2.932, 22.064], [0.68, 1.16, 22.073], [2.166, 2.644, 22.919], [-3.068, 7.884, 22.946], [-0.456, 5.29, 22.964], [-1.337, 1.772, 22.943], [-3.925, 4.394, 22.956], [-1.886, 3.82, 24.426], [1.563, 4.692, 24.424], [-4.532, 6.415, 24.427], [-5.403, 2.957, 24.435], [0.695, 1.176, 24.43]]}}], "notes_on_the_results": {"notes": ["the search could add or remove atoms at the chemical potentials given, as if from a reservoir, and the interface energy includes what that gained; had the two crystals been their only source, with pure elements left over, the same cells would give 1.26 J/m², or less if those elements reacted in turn"]}, "run_times": ["structure search with the learned potential PET-MAD, 2 runs (124 to 145 atoms): 712 to 825 s each on 16 vCPUs (AMD EPYC).", "r²SCAN relaxation in our DFT code, 2 runs (124 to 145 atoms): 108 to 366 s each on 16 vCPUs (Intel Xeon).", "r²SCAN single point in our DFT code (145 atoms): 1,598 s on 16 vCPUs (Intel Xeon).", "r²SCAN single point in our DFT code (124 atoms): 159 s on 16 vCPUs (AMD EPYC)."]}